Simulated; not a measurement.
{"fragment": "Al(CH3)2Cp", "formula": "AlC7H11", "abbreviations": {"Cp": "cyclopentadienyl, C5H5"}, "face": "θ-CuAl₂(101)", "about": "Part of a network of reactions for the thermal atomic layer deposition of CuAl2 on itself. The slab was cut from the crystal at rev-vdW-DF2's lattice (a = 6.044, c = 4.870 Å), and is 6.3 Å thick, with its lowest 42% of atoms held and Al and Cu outermost. In rev-vdW-DF2 its surface energy is 20% above that of the lowest face that was tried, (001), at chemical potentials midway between those of the film's equilibria with its two neighbouring solids. In rev-vdW-DF2's tests of this slab with Cl, CO and an adatom, a finer k-mesh than the energies' moved an energy of adsorption by up to 0.03 eV (2.5%), a wider cell (where the site was the same) by 0.01 eV (1.1%), and more held layers by 0.11 eV (10.4%), where the percentages are of those energies' mean size. By rev-vdW-DF2's static energies this ending would take up more Al even at the film's Al-poor limit, so a lone fragment here binds to a face that would probably be partly covered. The film is taken to be this form of the crystal, though it may grow in another, or be amorphous.", "method": "Plane-wave PAW DFT. rev-vdW-DF2 made the structures and vibrations, from starts that learned potentials proposed, and r²SCAN+rVV10, optB88-vdW and RPBE are single points on those structures. optB88-vdW is close kin to rev-vdW-DF2, so their agreement shows little, and RPBE has no dispersion, so it binds large fragments too weakly. A star marks what is adsorbed. Each fragment is alone in its cell on a clean face, where a film that grows is crowded and rough. Energies are electronic, with no zero-point energy unless they say so. The slab is Al48Cu24, with its lowest 30 atoms held, in a cell of 1.41 nm² by 25 Å, with a dipole correction. Its k-mesh is 2×2 shifted for structures and 3×3 shifted for energies, which are extrapolated from a Gaussian smearing of 0.2 eV. Each energy had a search for lower electronic states. rev-vdW-DF2's also tested for a magnet, and the other methods have spin only where it found one. Free molecules and solids were relaxed in rev-vdW-DF2 too, in cells and meshes of their own, and each method has one cutoff for them and the slab. Atoms count as bonded within 1.22 times the sum of their covalent radii plus 0.1 Å, and hollows of different stacking aren't told apart. Wavenumbers are with the slab held still, so by the reduced mass the stretch of a bond to one of its atoms is too low, by up to about half where that atom is much the lighter.", "search": "The learned potential PET-MAD relaxed 112 starts, which were made by docking it at random sites. It then tried 96 changes to the lowest. Another learned potential relaxed 144 more starts. DFT relaxed 5 of the proposed structures.", "known_errors": ["Against 9 binding energies of H, O and small molecules on Ru, Rh and Ir, derived from measurements, the mean absolute error was 0.33 eV (29% of the mean size) in rev-vdW-DF2, 0.49 (43%) in r²SCAN+rVV10, 0.33 (29%) in optB88-vdW and 0.29 (25%) in RPBE. In rev-vdW-DF2, all of them were too strong. RPBE's error is mostly that of NH₃ and two alkanes, which it binds too weakly or not at all. In rev-vdW-DF2, 7 differences between them of over 0.2 eV (0.61 on average) were 25% off, and 100% had the right sign. So rev-vdW-DF2 missed our pass mark (0.2 eV and 25%, with differences under 50% off and 85% right in sign). Trends between faces are barely tested. No measured case had a halogen, a precursor or a large ligand, or was on Mo or a compound.", "In all 26 whole reactions that were checked against tabulated enthalpies (of metal halides, carbonyls and RuO₄), all four methods put the way from the gaseous precursor to the film too far uphill, by a mean 1.6 to 1.9 eV a molecule (47% to 57% of the mean size). Their spread doesn't show this error, and how it's shared among the steps is unknown.", "A random 75 early fragments were searched again, about three times as hard and from another seed. In rev-vdW-DF2 that found a state over 0.1 eV lower (3% of a mean formation energy) in 6 of them, by at most 0.8 eV. The larger ones among them had had about 50 to 65 starts on PET-MAD, where later ones have 112."], "first_starts_that_became_something_else_on_PET-MAD": {"Al(CH3)(Cp)* + CH3*": 22, "Al(cyclo[CH2CHCHCHCHCH])(CH3)* + H*": 3, "Al(cyclo[CH3CHCHCHCHCH])(CH3)*": 1}, "adsorption_energy_eV": {"reaction": "Al(CH3)2Cp(g) → Al(CH3)2(Cp)*", "rev-vdW-DF2": -1.23, "r²SCAN+rVV10": -1.45, "optB88-vdW": -1.3, "RPBE": -0.04, "range": "1.41 eV, 140% of their mean size (0.22 eV without RPBE)", "signs": "agree"}, "formation_energy_eV": {"reaction": "Al(solid) + 7 CH4(g) → Al(CH3)2(Cp)* + 8.5 H2(g)", "rev-vdW-DF2": 5.81, "r²SCAN+rVV10": 6.43, "optB88-vdW": 5.54, "RPBE": 7.78, "range": "2.24 eV, 35% of their mean size (0.89 eV without RPBE)", "signs": "agree"}, "desorption": {"about": "Whole, by detailed balance with an ideal gas, assuming that every collision sticks with no barrier, on 15 sites a nm². It may react sooner. The adsorbate's atoms vibrate harmonically on a rigid slab, with imaginary modes and those under 50 cm⁻¹ raised to that, which understates the entropy of what is loosely bound.", "°C": [200, 300, 400], "rev-vdW-DF2_zero_point_change_on_adsorbing_eV": -0.01, "free_energy_of_adsorption_at_10_Pa_eV": {"rev-vdW-DF2": [0.13, 0.4, 0.68], "r²SCAN+rVV10": [-0.09, 0.18, 0.46], "optB88-vdW": [0.06, 0.33, 0.61]}, "log10_rate_constant_per_s": {"rev-vdW-DF2": [5.2, 7.4, 8.9], "r²SCAN+rVV10": [2.9, 5.4, 7.2], "optB88-vdW": [4.5, 6.8, 8.3], "range": [2.3, 2.0, 1.7]}, "unbound_at_this_structure_or_too_weakly_bound_for_a_rate_in": ["RPBE"]}, "in_rev-vdW-DF2": {"bonded": "Al to 1 Al and 1 Cu; C to 1 Al (×2)", "bonds_to_the_slab_Å": {"Al1–Cu(s)": [2.52], "Al1–Al(s)": [2.95], "C14–Al(s)": [2.19], "C16–Al(s)": [2.53]}, "own_bonds_Å": {"Al1–C2": 1.99, "Al1–C6": 1.98, "Al1–C10": 2.34, "C10–C12": 1.41, "C12–C14": 1.42, "C14–C16": 1.46, "C10–C18": 1.44, "C16–C18": 1.39}, "bader_charge_e": -0.2, "bader_charges_e": {"Al1": 2.05, "C2": -0.7, "C6": -0.69, "C10": -0.29, "C12": -0.06, "C14": -0.43, "C16": -0.16, "C18": -0.05}, "work_function_eV": {"clean": 4.6, "with_it": 4.4}, "d_band_centre_of_the_bonded_atoms_when_clean_eV": -3.3, "largest_move_of_a_slab_atom_Å": 0.18, "wavenumbers_cm-1": "37 47 57 80 101 110 114 135 138 141 151 164 201 215 244 534 564 575 587 603 631 644 693 714 762 770 819 825 857 884 969 1003 1037 1053 1107 1161 1171 1228 1327 1359 1391 1393 1394 1398 1403 1445 2903 2907 2972 2974 2981 2983 2998 3085 3092 3131 3134", "poses_and_their_eV_above_it_on_the_structures_mesh": [["Al to 1 Al and 1 Cu; C to 1 Al (×2)", 0.0], ["Al to 1 Al and 1 Cu; C to 1 Al (×2)", 0.17]], "structure_Å": "Al1 0.00 0.00 2.17; C2 0.49 1.74 3.01; H3 -0.36 2.45 2.97; H4 0.76 1.61 4.07; H5 1.35 2.24 2.51; C6 -1.65 -0.91 2.81; H7 -2.54 -0.35 2.48; H8 -1.75 -1.94 2.42; H9 -1.68 -0.96 3.91; C10 1.57 -1.30 3.33; H11 0.95 -0.92 4.13; C12 1.48 -2.61 2.81; H13 0.66 -3.31 2.97; C14 2.65 -2.86 2.04; H15 3.01 -3.87 1.81; C16 3.50 -1.68 2.15; H17 4.50 -1.58 1.73; C18 2.83 -0.74 2.92; H19 3.19 0.25 3.17; Cu(s) 0.43 -0.41 -0.27; Al(s) -0.92 1.65 -0.09; Al(s) 2.13 -2.09 0.06"}, "run_times": ["a search for a fragment's poses with the learned potential PET-MAD (91 atoms): 977 s on 16 vCPUs (AMD EPYC).", "relaxations with a learned potential, and not DFT (91 atoms): 16 s on one shared H100.", "rev-vdW-DF2 relaxation of a slab, 6 runs (72 to 91 atoms): 53 to 514 s each on 16 vCPUs (AMD EPYC, Intel Xeon).", "rev-vdW-DF2 single point on a slab, with a search for lower electronic states, 3 runs (72 to 91 atoms): 18 to 295 s each on 16 vCPUs (AMD EPYC, Intel Xeon).", "r²SCAN+rVV10 single point on a slab, with a search for lower electronic states, 2 runs (72 to 91 atoms): 195 to 322 s each on 16 vCPUs (Intel Xeon).", "optB88-vdW single point on a slab, with a search for lower electronic states, 2 runs (72 to 91 atoms): 32 to 219 s each on 16 vCPUs (Intel Xeon).", "RPBE single point on a slab, with a search for lower electronic states, 2 runs (72 to 91 atoms): 27 to 40 s each on 16 vCPUs (AMD EPYC).", "rev-vdW-DF2 force constants of an adsorbate by finite differences in the DFT code, 4 runs (91 atoms): 347 to 1,127 s each on 16 vCPUs (AMD EPYC, Intel Xeon)."]}